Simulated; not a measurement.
{"formula": "Al2GeTe4", "space_group": "I-4", "property": "refractive index and optical absorption", "method": {"name": "r²SCAN+rVV10 by independent particles, moved to HSE06's gap, without excitons, local fields, phonons or spin–orbit coupling", "program": "dft", "known_error": "In our tests on 54 crystals with direct gaps over 1.2 eV, it missed the refractive index measured below the gap by 3% on average, while Abbe numbers were about a quarter too high, and absorption near the edge was often only half the measured."}, "notes": ["If p, d or f levels of Te form a band edge, spin–orbit coupling mixes them, which can brighten a weak or forbidden transition, though not one that parity forbids.", "Coordinates of k are in the reciprocal axes of the conventional cell.", "The remaining notes are on the crystal's structure and ground state.", "Without spin–orbit coupling, a narrow gap in r²SCAN+rVV10 of a compound of Sb, Te, Hg or Tl can be too wide as well as too narrow."], "caution": "Some of these results are doubtful; see the notes after them.", "structure": {"cell": {"a": 6.385, "c": 11.414}, "sites": [["Al", "2a", 0, 0, 0], ["Al", "2c", 0, 0.5, 0.25], ["Ge", "2b", 0, 0, 0.5], ["Te", "8g", 0.2257, 0.2365, 0.8604]], "relaxed_in": "r²SCAN+rVV10", "starting_structure": "a calculated one from the Open Quantum Materials Database"}, "values": {"refractive_index_at_long_wavelengths": 3.06, "electronic_permittivity": 9.35, "refractive_index_at_589_nm": 3.42, "refractive_index_at_589_nm_by_polarisation": {"across c": 3.65, "along c": 2.98}, "birefringence_at_long_wavelengths": 0.261, "birefringence_at_589_nm": 0.672, "abbe_number": null, "onset_of_direct_absorption_at_1_per_μm_eV": 1.88, "onset_above_band_gap_eV": 0.99, "onset_of_direct_absorption_at_10_per_μm_eV": 1.95, "direct_absorption_at_589_nm_per_μm": 63, "efficiency_of_an_ideal_solar_cell_0.5_μm_thick_by_direct_absorption_percent": 9.2}, "ground_state": {"method": "r²SCAN+rVV10", "program": "dft", "energy_above_hull_meV_per_atom": 98, "magnetic_order": "none"}, "notes_on_the_results": {"notes": ["Every transition is moved up by 0.31 eV, which makes the least direct gap 1.88 eV, as in HSE06. The band gap in HSE06 is 0.90 eV, and without phonons nothing is absorbed between the two.", "The transition across r²SCAN+rVV10's least direct gap, at a point near k = (0.02, 0.49, 0), is weak: its Kane energy 2|p|²/m is 0.65 eV, as a mean over polarisations (0.94 across c and 0.07 along c). The first transition at that point whose mean Kane energy is 1 eV or more lies 1.76 eV higher. But absorption is strong just above that gap, so the transition across the least direct gap doesn't describe the edge.", "The polarisations' onsets lie close together: their spread, from where one reaches 1 per μm to where all do, is 0.04 eV.", "Up to 9 eV, the mean ε₂, smoothed by 0.1 eV, has peaks of 14 at 2.1 eV and 17 at 4.3 eV.", "Light of 589 nm lies above the direct gap, so the index there is the real part of a complex one, which we haven't tested and which can change fast with the wavelength. The mean index doesn't rise from 656 nm to 486, where it is 4.44 and 2.99, so it has no Abbe number.", "Sunlight (AM1.5G) offers 52.1 mA/cm² above the band gap of 0.90 eV, of which a film 500 nm thick on a mirror, with no reflection at its front, absorbs 17.3 by direct transitions. With only the radiative loss of a perfect absorber with that gap, a film's efficiency would be 9.2%. With so indirect a gap a real film also absorbs with a phonon's help, as silicon does, and could be far more efficient.", "Spin–orbit coupling, which is left out, narrows the least direct gap by 0.06 eV, and may move the onsets by as much.", "The onsets share the error of HSE06's gap. In our tests on 27 semiconductors to which it gave under 1 eV, HSE06 missed the measured gap by 0.2 eV on average."]}, "run_times": {"this_property": ["HSE06 single point with band energies (7 atoms, 75 k-points, bands at 7 k-points): 22 s on 16 vCPUs (AMD EPYC).", "r²SCAN+rVV10 single point with independent-particle optics (7 atoms, 128 k-points, 83 bands, k·p interpolation between the k-points): 20 s on 4 vCPUs (AMD EPYC).", "r²SCAN+rVV10 single point with independent-particle optics (7 atoms, 128 k-points, 1 k-point for the optics, 15 empty bands): 44 s on 4 vCPUs (AMD EPYC).", "Together these used 10 vCPU-minutes."]}}